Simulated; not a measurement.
{"formula": "Zn2SnO4", "space_group": "Imma", "property": "point defect", "of": {"defect": "F on O's site", "site": ["O", "8h", 0, 0.0168, 0.2348]}, "method": {"name": "r²SCAN supercell at one k-point, searched from several starting structures in PBEsol, corrected for its size, and set against HSE06's band edges", "program": "VASP 6.6.1, with our DFT code for the band edges and the permittivity, and pydefect 0.10.1 for the correction", "known_error": "Twenty donors' levels were 0.15 eV from measured ones on average, but the seven deeper than 0.1 eV were 0.4 off and the worst 1.4; formation energies were 0.5 eV off for Schottky and Frenkel pairs, nearly all in halides, and a like calculation of neutral oxygen vacancies was 0.8 eV off."}, "notes": ["The remaining notes are on the crystal's structure and ground state.", "The gap of an oxide of Zn, Cd, In or tetravalent Sn in r²SCAN is often half the real one."], "caution": "Some of these results are doubtful; see the notes after them.", "structure": {"cell": {"a": 5.996, "b": 6.236, "c": 8.672}, "sites": [["Zn", "4c", 0.25, 0.25, 0.25], ["Zn", "4e", 0, 0.25, 0.641], ["Sn", "4a", 0, 0, 0], ["O", "8h", 0, 0.0168, 0.2348], ["O", "8i", 0.2332, 0.25, 0.0008]], "relaxed_in": "r²SCAN", "starting_structure": "a calculated one from the Materials Project"}, "values": {"host_band_gap_eV": 2.82, "stable_charges": [1, 0], "transition_levels": [{"charges": "+1/0", "above_valence_band_eV": 2.79, "below_conduction_band_eV": 0.03, "kind": "shallow donor"}], "formation_energy_with_fermi_level_at_valence_band_top_eV": {"+1": -2.22, "0": 0.57}, "formation_energy_with_fermi_level_in_mid_gap_eV": -0.81, "growth_for_these_energies": {"favours_the_defect": "most", "chemical_potentials_from_elements_at_0_K_eV": {"F": -3.65, "O": -2.8}, "in_equilibrium_with": ["the phases into which the crystal would decompose, in its place", "elemental Sn", "solid ZnF₂ from the Materials Project"]}}, "ground_state": {"method": "r²SCAN", "program": "our DFT code", "energy_above_hull_meV_per_atom": 19, "magnetic_order": "none"}, "notes_on_the_results": {"notes": ["Charges from +1 to −1 were calculated, in a supercell of 84 atoms whose images lie 10.5 Å apart. There, at one mean-value k-point, away from Γ, VASP relaxed ten defect structures with PBEsol, and then, with r²SCAN, the best at each charge that the defect held. A relaxation stops, often at its first step in the second functional, once it is predicted to gain under 4 meV more in the first or 8 meV in the second, and that gain is counted. One that runs out of steps may have up to 50 meV left. The size correction (after Kumagai and Oba) uses a static permittivity of 10.7 to 11.2 by axis. Of two sites it is on the one that is lowest at a charge of +1, by 0.43 eV in PBEsol. Its other charges were started only there, and on another site its levels may differ.", "Aligned by the mean electrostatic potential, HSE06's valence-band top lies 0.95 eV below r²SCAN's, and its conduction-band bottom 0.29 eV above r²SCAN's, whose gap is 1.58 eV with the supercell's settings. These values leave out spin–orbit coupling, which hardly changes the ground state's gap. Unless it is said below, a deep level stays put while those edges move, so its depth changes by that edge's shift.", "The level (+1/0) is shallow: no deeper state of its electron was found by a search that began in PBEsol, and a hydrogen-like model with a calculated band mass of 0.25 free-electron masses binds it by roughly 0.029 eV.", "At a charge of +1, it has 3 Zn at 2.14 to 2.33 Å and 1 Sn at 2.15 Å, where O had 3 Zn at 1.98 to 2.09 Å and 1 Sn at 2.04 Å.", "These energies put the crystal 19 meV per atom above its competing phases of other formulas, which is within the functional's error, so it is taken as level with them, which narrows the chemical potentials' range or fixes them.", "At a charge of −1 the extra electrons spread widely from each of the search's usual starting structures that settled in PBEsol, whose conduction band lies too low. So four distorted starting structures were relaxed again at a k-point where that band lies 0.92 eV higher. The lowest structure that kept those electrons localised was relaxed in r²SCAN at the usual k-point, and kept them there too.", "With the Fermi level at the valence-band top, the formation energy is 4.71 eV at a charge of −1. By these runs that charge is never stable, and in a larger cell the defect may not keep it.", "F₂ and O₂ are taken as no richer than at 1000 K and 1 bar, and all else is at 0 K. With the Fermi level less than 2.22 eV above the valence-band top its energy is below zero, so it would form until it had pushed the Fermi level back.", "Only the nearest neighbours are listed, so longer bonds may be left out. HSE06 often makes so wide a gap too narrow, by a few tenths of an eV or, in the widest, by over 2 eV, so levels may lie further from one edge or both than is given, and one just inside the true gap may be missed. The edges' error also passes into the formation energies of charged states, and of those with a shallow or localised carrier.", "The remaining notes are on the crystal's structure and ground state.", "Learned potentials relaxed some other structures of this formula and put them higher, and DFT didn't calculate them, so one may still be lower."]}, "run_times": {"this_property": ["Our DFT code, r²SCAN single point (14 atoms, 4×4×4 k-mesh): 7 s on 4 vCPUs (AMD EPYC).", "Our DFT code, HSE06 single point (14 atoms, 4×4×4 k-mesh): 36 s on 16 vCPUs (AMD EPYC).", "Our DFT code, r²SCAN single point with band energies (14 atoms, 5×5×5 k-mesh, bands at 4 k-points): 9 s on 4 vCPUs (AMD EPYC).", "Our DFT code, r²SCAN DFPT Γ-point phonons, permittivity and Born charges with their ground state (14 atoms, 5×5×5 k-mesh, further k-points of its own for the field's response): 59 s on 16 vCPUs (AMD EPYC).", "pydefect, finite-size charge corrections, 13 runs: 2 to 4 s each on 4 vCPUs (AMD EPYC), summing to 35 s.", "Its runs, timed or not, include those on the perfect crystal, and any on an element, but not those behind its hull of competing phases."]}}